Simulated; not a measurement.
{"formula": "FeZn3", "space_group": "Pm-3m", "property": "magnetic ground state among collinear orders", "method": {"name": "r²SCAN", "program": "dft", "known_error": "On metals of V to Ni other than oxides and halides in our tests, it told rightly whether a magnet has a net moment or is an antiferromagnet in 82 of 96, made strong magnets' net moments 14% too large on average, and gave moments to 13 of 22 that have no magnetic order. Its competing phases and elements may have used one too. Put on one zero, their energies agreed within 0.13 meV per atom in nine of ten, but about one magnetic run in fifty ended in another state."}, "notes": ["The moments are spins alone, and a site's is that within a sphere whose radius is about 0.4 of its atom's shortest bond.", "Moments that are too large can reverse the polarisation's sign, as they do in iron.", "r²SCAN puts the magnetic metals Cr, Fe and Co too low in energy beside many of their compounds, so one that has been made can seem unstable, most of all where that element is among its competing phases.", "In our tests r²SCAN made most magnetic metals' net moments too large, a few by over half. A weak moment can be several times too large, and even a large one may not be real."], "caution": "Some of these results are doubtful; see the notes after them.", "structure": {"cell": {"a": 3.734}, "sites": [["Fe", "1a", 0, 0, 0], ["Zn", "3c", 0, 0.5, 0.5]], "relaxed_in": "r²SCAN", "starting_structure": "a calculated one from the Open Quantum Materials Database"}, "values": {"magnetic_order": "ferromagnetic", "kind_of_order_is_decided_in_this_method": true, "net_moment_μB_per_formula_unit": 2.25, "magnetisation_T": 0.5, "site_moments_μB": {"Fe": 2.55, "Zn": -0.06}, "spin_polarisation_at_fermi_level_percent": -26, "list_of_orders": [{"order": "parallel spins", "energy_meV_per_magnetic_atom": 0}, {"order": "spins opposed in 1/6 of the Fe–Fe pairs at 3.73 Å", "energy_meV_per_magnetic_atom": 42}, {"order": "spins opposed in all of the Fe–Fe pairs at 3.73 Å", "energy_meV_per_magnetic_atom": 42}, {"order": "spins opposed in 2/3 of the Fe–Fe pairs at 3.73 Å", "energy_meV_per_magnetic_atom": 124}]}, "ground_state": {"method": "r²SCAN", "program": "dft", "energy_above_hull_meV_per_atom": 2}, "notes_on_the_results": {"notes": ["By their coarse meshes of k-points, the list's energies can be several meV off.", "The polarisation is averaged over about 0.1 eV, and is negative since it favours the minority spin.", "Learned potentials relaxed some other structures of this formula and put them higher, and DFT didn't calculate them, so one may still be lower.", "This is the lowest state found from six collinear starts. The list's distances and energies, per Fe, are from rougher runs with fewer k-points, on the structure relaxed from parallel spins. With the two compared states relaxed and with the full k-points, the best other state (spins opposed in all of the pairs at 3.73 Å) lies 39 meV per Fe higher. The list leaves out further states, from +147 up."]}}